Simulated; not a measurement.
{"material": "amorphous Zn₆₄Sn₃₆ oxide", "nominal_atomic_percent": {"O": 57.63, "Sn": 15.25, "Zn": 27.12}, "how_its_cells_were_made": "The learned potential PET-MAD-S 1.6 cooled 6 melts of about 99 atoms (starting temperature 3300 to 3800 K) at 72 to 84 K/ps, with its pressure corrected to DFT's, to 45% of their starting temperature, and then to 300 K in a few ps. VASP, in r²SCAN+rVV10 without spin, then relaxed each glass's atoms and volume at 0 K. Springs kept the hot anions from pairing. So fast a quench leaves more disorder than a real glass has, and the composition may really crystallise or unmix.", "cell": "Number 4 of 6. One cell's values scatter about the glass's.", "atoms_in_the_cell": {"O": 56, "Sn": 15, "Zn": 26}, "structure": {"method": "A learned potential's quench, last relaxed in r²SCAN+rVV10 by our DFT code.", "cubic_cell_side_angstrom": 10.568, "positions_angstrom": {"O": [[2.06, 5.77, 6.93], [9.34, 4.91, 6.08], [1.07, 5.23, 3.98], [7.66, 7.27, 9.38], [5.46, 3.19, 3.35], [3.06, 9.02, 8.58], [6.56, 0.27, 1.86], [3.29, 5.46, 1.96], [5.36, 3.68, 0.5], [0.83, 0.82, 8.89], [7.05, 4.3, 8.16], [3.2, 0.48, 6.47], [6.95, 2.07, 9.62], [3.82, 8.69, 1.45], [0.91, 8.03, 2.51], [4.47, 3.28, 6.42], [2.41, 3.1, 0.47], [5.11, 6.49, 10.16], [10.22, 8.4, 0.08], [10.27, 4.26, 8.93], [4.22, 1.32, 9.07], [0.47, 10.26, 5.59], [5.66, 9.0, 6.81], [5.4, 6.3, 7.11], [3.96, 6.13, 4.46], [7.95, 4.77, 0.28], [6.13, 6.02, 2.16], [2.87, 2.81, 3.96], [1.59, 0.46, 0.85], [9.54, 10.56, 1.81], [4.14, 1.14, 1.52], [3.05, 8.2, 5.82], [8.37, 7.49, 6.93], [8.59, 9.02, 3.99], [9.12, 6.6, 2.88], [8.99, 2.09, 7.5], [3.91, 4.13, 8.8], [5.27, 8.52, 3.65], [8.67, 1.49, 4.34], [5.51, 9.33, 9.53], [2.57, 6.55, 10.05], [9.23, 9.92, 7.32], [0.56, 2.42, 2.81], [2.78, 10.5, 3.38], [8.41, 10.18, 9.65], [0.23, 7.31, 8.3], [0.94, 2.6, 6.18], [0.39, 5.35, 0.89], [7.1, 3.79, 5.54], [5.7, 0.52, 4.45], [0.3, 7.39, 5.4], [9.62, 2.35, 0.31], [6.07, 1.3, 7.15], [8.42, 3.65, 2.71], [6.78, 6.69, 4.97], [7.62, 8.24, 1.47]], "Sn": [[9.54, 8.49, 2.05], [5.8, 2.39, 5.13], [9.28, 1.9, 2.4], [5.0, 7.59, 5.47], [0.09, 1.0, 7.09], [9.55, 8.76, 5.7], [4.76, 10.27, 2.79], [3.8, 4.87, 0.09], [8.48, 3.48, 9.43], [3.94, 8.08, 10.12], [9.16, 8.4, 8.83], [4.52, 10.35, 7.78], [7.39, 5.58, 6.53], [2.39, 1.81, 2.21], [5.45, 2.89, 8.43]], "Zn": [[7.01, 9.67, 0.32], [9.24, 5.07, 1.67], [6.94, 6.47, 0.39], [7.71, 0.69, 8.15], [4.48, 6.97, 2.53], [7.22, 7.24, 3.21], [8.84, 2.96, 5.67], [0.65, 6.75, 10.16], [2.85, 2.27, 5.97], [6.6, 4.15, 2.06], [1.95, 9.42, 1.83], [0.63, 3.63, 10.54], [2.32, 9.87, 5.17], [0.99, 3.41, 4.42], [6.23, 7.76, 8.26], [9.89, 5.94, 4.5], [2.09, 6.54, 5.06], [5.77, 1.83, 0.76], [0.21, 5.35, 7.42], [1.46, 6.12, 2.29], [2.46, 1.33, 9.83], [2.02, 7.71, 7.53], [3.81, 5.12, 7.16], [7.5, 0.02, 3.79], [3.99, 4.41, 3.54], [10.22, 0.38, 10.48]]}}, "density": {"method": "The volume that VASP's r²SCAN+rVV10 gave after the learned potential's quench.", "known_error": "It was 4% from the measured density (root mean square) in 45 oxide glasses and dense films.", "g_per_cm3": 6.16}, "thermal_conductivity": {"method": "Calculated by the harmonic theory of Allen and Feldman, in r²SCAN+rVV10 without spin, by our plane-wave PAW DFT code. That relaxed the cell's atoms again at its volume, to 0.003 eV/Å, and found its force constants by perturbation theory, at 500 eV and Γ. They were interpolated to 4×4×4 wavevectors, with the long-ranged forces of the Born charges. A mode's diffusivity sums its couplings to the others by the heat flux, and we gave that sum's delta function a Gaussian's standard deviation of 1 meV, which is four spacings of the lower half of the modes. The modes have Bose–Einstein statistics, and the structure is frozen at every temperature. Anharmonicity, the long free paths of sound waves, any electrons' heat and a film's interfaces are left out.", "known_error": "It usually reads low, and it failed its check on films. For about 55 bulk oxide glasses at room temperature, it gave a median 0.8 of the measured value, and 0.65 to 1.1 for eight in ten. About a quarter of those were measured as diffusivities, which we multiplied by our own heat capacities. For 19 oxide and nitride films the median was 0.8 too, but that range was 0.5 to 1.6, and it predicted the changes between one laboratory's films no better than assuming none. In–Zn and In–Ga–Zn oxides read 0.45 to 0.75, and no oxide of Hf or Zr could be checked. Other temperatures are nearly unchecked, and the cold values can be much lower still, as Si₃N₄'s was at 100 K.", "at_300_k_w_per_m_k": 0.803, "along_x_y_and_z_at_300_k_w_per_m_k": [0.814, 0.797, 0.799], "by_temperature_w_per_m_k": {"100 K": 0.461, "150 K": 0.602, "200 K": 0.696, "250 K": 0.76, "300 K": 0.803, "400 K": 0.855, "500 K": 0.883, "600 K": 0.9}}, "dielectric_response": {"method": "Perturbation theory in r²SCAN+rVV10 by our DFT code, on a shifted 2×2×2 mesh, with the ions' part from the harmonic modes at Γ. One soft mode can dominate that part in a cell.", "known_error": "These weren't themselves checked against measurements. In 356 oxide cells both constants were a median 2% above those of a method in VASP, whose static constant erred by about 25% against measured oxides. That one was 1.6 to 1.8 times too high for five of nine films with much La or Zr, and only 0.4 to 0.6 of the four highest measured constants, those of Nb₂O₅, SrTa₂O₆, LaLuO₃ and a bismuth borate.", "electronic_dielectric_constant": 4.43, "static_dielectric_constant": 15.1, "mean_born_charges_e": {"O": -2.07, "Sn": 3.98, "Zn": 2.16}}, "run_times": ["r²SCAN+rVV10 relaxation, perturbation theory with a field and Allen–Feldman sums in our DFT code (97 atoms): 475 s on 16 vCPUs (AMD EPYC)."]}